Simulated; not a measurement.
{"formula": "Cu6Hg3As4S12", "space_group": "R3", "property": "point defect", "of": {"defect": "Cu on Hg's site"}, "method": {"name": "r²SCAN supercell at one k-point, searched from several starting structures in PBEsol, corrected for its size, and set against HSE06's band edges", "program": "VASP 6.6.1, with our DFT code for the band edges and the permittivity, and pydefect 0.10.1 for the correction"}, "notes": ["Charges from +1 to −3 were calculated, in a supercell of 50 atoms whose images lie 10.1 Å apart. There, at one mean-value k-point, away from Γ, VASP relaxed 16 defect structures with PBEsol, and then, with r²SCAN, the best at each charge that the defect held. A relaxation stops, often at its first step in the second functional, once it is predicted to gain under 4 meV more in the first or 8 meV in the second, and that gain is counted. One that runs out of steps may have up to 50 meV left. The size correction (after Kumagai and Oba) uses a static permittivity of 15.3 to 15.5 by axis, from our DFT code's perturbation theory with r²SCAN. That functional gives this crystal a direct gap of only 0.53 eV, so the permittivity is a rough one, from a coarse k-mesh that avoids the points of high symmetry.", "Where Cu has a partly filled d or f shell, its levels are less sure, since r²SCAN misplaces such a shell.", "Only the nearest neighbours are listed, so longer bonds may be left out.", "The remaining notes are on the crystal's structure and ground state.", "r²SCAN puts Cu's and Ag's filled d levels too high, so such a compound's gap is typically 0.6 to 1.1 eV too narrow, and can close."], "values": {"host_band_gap_eV": 1.25, "stable_charges": [0, -1], "transition_levels": [{"charges": "0/-1", "above_valence_band_eV": 0.04, "below_conduction_band_eV": 1.21, "kind": "shallow acceptor"}], "formation_energy_with_fermi_level_at_valence_band_top_eV": {"0": 0.33, "-1": 0.37, "-2": 2.01, "-3": 3.22}, "formation_energy_with_fermi_level_in_mid_gap_eV": -0.26, "growth_for_these_energies": {"favours_the_defect": "most", "chemical_potentials_from_elements_at_0_K_eV": {"Cu": -0.45, "Hg": -0.14}, "in_equilibrium_with": ["the phases into which the crystal would decompose, in its place", "elemental As", "solid As₄S₄ from the Materials Project", "solid HgS from the Materials Project", "solid Cu₉As₄S₁₂ (structure by analogy)"]}}, "structure": {"cell": {"a": 13.78, "c": 9.332}, "sites": [["Cu", "9b", 0.0347, 0.5964, 0], ["Cu", "9b", 0.0515, 0.1551, 0.6728], ["Hg", "9b", 0.109, 0.3638, 0.9971], ["As", "3a", 0, 0, 0.3093], ["As", "9b", 0.1698, 0.1164, 0.9906], ["S", "9b", 0.0386, 0.6099, 0.754], ["S", "9b", 0.0588, 0.1665, 0.4266], ["S", "9b", 0.11, 0.3448, 0.7197], ["S", "9b", 0.1933, 0.1295, 0.7486]], "relaxed_in": "r²SCAN", "starting_structure": "a measured one from the Crystallography Open Database"}, "ground_state": {"method": "r²SCAN", "program": "our DFT code", "energy_above_hull_meV_per_atom": 29, "magnetic_order": "none"}, "notes_on_the_results": {"notes": ["Aligned by the mean electrostatic potential, HSE06's valence-band top lies 0.53 eV below r²SCAN's, and its conduction-band bottom 0.17 eV above r²SCAN's, whose gap is 0.54 eV with the supercell's settings. These values leave out spin–orbit coupling, which hardly changes the ground state's gap. Unless it is said below, a deep level stays put while those edges move, so its depth changes by that edge's shift.", "The level (0/−1) is shallow: no deeper state of its hole was found by a search that began in PBEsol, and a hydrogen-like model with a calculated band mass of 0.71 free-electron masses binds it by roughly 0.041 eV.", "At a charge of −1, it has 4 S at 2.33 to 2.36 Å, where Hg had 4 S at 2.54 to 2.60 Å.", "At a charge of −3 it or the atoms near it can rearrange, but the best such structure that was found misses being stable by 0.36 eV where it comes nearest: it has 4 S at 2.34 to 2.37 Å, where Hg had 4 S at 2.54 to 2.60 Å.", "These energies put the crystal 29 meV per atom above its competing phases of other formulas, which is within the functional's error, so it is taken as level with them, which narrows the chemical potentials' range or fixes them.", "With the Fermi level less than 0.88 eV below the conduction-band bottom its energy is below zero, so it would form until it had pushed the Fermi level back."], "on_the_method": {"known_error": "This sort of defect wasn't checked systematically, but donors' levels deeper than 0.1 eV were 0.4 eV from measured ones on average, and anion vacancies' 0.6 eV; formation energies were 0.5 eV off for Schottky and Frenkel pairs, nearly all in halides, and a like calculation of neutral oxygen vacancies was 0.8 eV off."}}, "run_times": {"this_property": ["Our DFT code, HSE06 single point with band energies (25 atoms, 28 k-points, bands at 2 k-points): 4.8 min on 16 vCPUs (AMD EPYC).", "Our DFT code, r²SCAN single point with band energies (25 atoms, 54 k-points, bands at 4 k-points): 15 s on 16 vCPUs (AMD EPYC).", "Our DFT code, r²SCAN DFPT permittivity and Born charges with their ground state (25 atoms, 3×3×3 k-mesh): 11 min on 16 vCPUs (AMD EPYC).", "Our DFT code, r²SCAN DFPT Γ-point phonons with their ground state (25 atoms, 3×3×3 k-mesh): 2.9 min on 16 vCPUs (AMD EPYC).", "pydefect, finite-size charge corrections, 17 runs: 2 to 3 s each on 4 vCPUs (AMD EPYC), summing to 39 s.", "Its runs, timed or not, include those on the perfect crystal, and any on an element, but not those behind its hull of competing phases."]}}